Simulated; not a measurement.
{"material": "amorphous Si₇₇Al₁₆Ti₇ oxide", "family": "silicate glasses and oxynitrides", "design": {"base": "Si", "second": "Ti", "second_percent": 7, "third": "Al", "third_percent": 16, "fourth": null, "fourth_percent": 0, "nitrogen": 0}, "nominal_atomic_percent": {"Al": 5.48, "O": 65.75, "Si": 26.37, "Ti": 2.4}, "method": "One cell of this glass, which learned potentials quenched from the melt and DFT then relaxed. One cell's values scatter about the glass's. Springs kept the hot anions from pairing. So fast a quench leaves more disorder than a real glass has, and the composition may really crystallise or unmix. VASP then calculated the cells in r²SCAN+rVV10 at one k-point, without spin. A cell counts as relaxed if no force is over 0.15 eV/Å. A learned potential proposes how the ions follow a strain or a field, and directions in which it slides are pinned. That can leave one cell's modulus a fifth too high. The moduli are Voigt's averages, an upper bound. Neighbours are counted within 1.32 times the cation's usual distance to its three nearest anions, and their means are over the cations. The mean bond length averages each kind of bond's median. The formation energy is from the elements' crystals and molecules, whose runs had their own cutoff and k-meshes, with no correction. The electrons' responses are plain r²SCAN's. The spectrum is of independent electrons on a finer mesh, with the empty bands raised by HSE06's shift. Tauc's line is fitted where α is 30,000 to 200,000 per cm, and no gap is given where it ends well below the cells' lowest transitions. The index is at 633 nm, from ε∞ in a finite field, with that spectrum's dispersion.", "check_against_measurements": {"summary": "Against measurements on dense films and bulk glasses of oxides and oxynitrides, this method's mean error, and its root-mean-square error in a change, were: density 1% low and 5% (45 cases); Young's modulus 18% low and 21% (29 cases); index 1% high and 3% (34 cases); dielectric constant κ 3% low and 37% (76 cases); Tauc gap 13% low and 23% (31 cases, and 1 with no value). Over amorphous materials of all sorts, they were 1% high and 2% for 50 bond lengths, and 1% high and 13% for 53 coordination numbers. No formation energy or thermal conductivity was compared.", "properties": {"density": {"bar": "met", "least_change_taken_as_resolved": "12%"}, "Young's modulus": {"bar": "missed, with an error in a change of 21% (23% among films), against a bar of 11% and 64% for predicting no change", "least_change_taken_as_resolved": "26%"}, "refractive index": {"bar": "missed, with an error in a change of 4.1% among films, against a bar of 3.5% and 19% for predicting no change", "least_change_taken_as_resolved": "7%"}, "dielectric constant κ": {"bar": "missed, with an error in a change of 37% (45% among films), against a bar of 15% and 90% for predicting no change", "least_change_taken_as_resolved": "57%"}, "Tauc gap": {"bar": "missed, with an error in a change of 23%, against a bar of 9% and 39% for predicting no change", "least_change_taken_as_resolved": "26%"}, "mean bond length": {"bar": "missed, with an error in a change of 2.7% among films, against a bar of 2% and 22% for predicting no change", "least_change_taken_as_resolved": "4%"}, "mean coordination number": {"bar": "missed, with an error in a change of 13% (15% among films), against a bar of 10% and 69% for predicting no change", "least_change_taken_as_resolved": "17%"}}}, "atoms_in_the_cell": {"Al": 6, "O": 67, "Si": 27, "Ti": 2}, "density_g_per_cm3": 2.498, "youngs_modulus_gpa": 79.19, "mean_coordination": 4.0, "mean_bond_length_angstrom": 1.652, "formation_energy_ev_per_atom": -2.986, "bulk_modulus_gpa": 45.593, "shear_modulus_gpa": 32.709, "failures": [], "structure_from_the_learned_potential": {"cubic_cell_side_angstrom": 11.183, "positions_angstrom": {"Al": [[4.484, 3.006, 3.755], [10.152, 5.283, 3.669], [6.256, 2.102, 7.249], [3.85, 2.644, 9.445], [5.052, 1.24, 0.798], [0.244, 8.115, 2.832]], "O": [[0.747, 7.734, 1.172], [6.1, 9.443, 5.28], [4.579, 4.99, 0.835], [1.986, 1.372, 1.245], [7.452, 3.29, 4.123], [9.221, 5.812, 10.719], [6.709, 5.806, 4.987], [9.606, 9.525, 7.957], [9.142, 8.199, 0.764], [4.315, 1.76, 2.448], [9.045, 5.008, 5.476], [2.245, 8.888, 10.404], [2.178, 2.061, 9.782], [11.004, 2.079, 0.212], [4.84, 7.399, 4.081], [8.815, 5.654, 8.068], [1.748, 8.76, 3.385], [10.993, 6.28, 6.705], [2.05, 3.786, 0.411], [2.562, 2.949, 3.526], [6.633, 4.714, 10.279], [8.875, 4.845, 2.633], [3.56, 8.259, 1.133], [8.455, 10.156, 5.772], [4.35, 5.67, 6.096], [5.258, 8.789, 9.708], [4.786, 4.678, 3.709], [0.701, 7.862, 8.649], [10.759, 6.827, 3.733], [2.752, 3.544, 6.775], [0.075, 5.373, 9.118], [6.497, 0.531, 1.366], [5.262, 9.783, 2.838], [8.758, 7.592, 6.286], [7.758, 9.615, 2.273], [6.761, 3.721, 1.61], [6.739, 3.784, 6.637], [5.947, 6.591, 8.314], [9.048, 2.22, 2.203], [2.468, 0.984, 6.452], [2.502, 6.264, 11.058], [9.532, 11.049, 0.884], [2.103, 5.212, 4.946], [6.967, 0.326, 3.929], [7.626, 7.737, 9.977], [7.068, 8.95, 7.765], [4.509, 1.916, 7.843], [0.054, 0.419, 7.407], [2.21, 5.977, 7.559], [7.078, 2.475, 8.736], [8.389, 1.986, 11.001], [4.432, 4.262, 8.832], [4.574, 2.262, 5.315], [6.649, 0.664, 6.495], [10.36, 9.465, 2.742], [2.091, 10.048, 8.028], [0.215, 4.084, 3.509], [3.614, 9.626, 4.918], [2.303, 0.249, 3.569], [4.14, 11.006, 0.251], [0.066, 10.294, 9.663], [1.141, 10.152, 5.54], [2.415, 5.331, 2.374], [9.171, 0.831, 8.862], [4.834, 2.414, 10.804], [7.025, 6.342, 0.968], [9.481, 3.484, 9.233]], "Si": [[6.452, 8.016, 8.925], [8.459, 9.045, 6.933], [1.443, 2.318, 0.018], [1.445, 11.004, 6.861], [2.148, 7.712, 0.504], [1.747, 4.46, 3.568], [5.12, 5.931, 4.675], [8.071, 3.477, 2.569], [10.255, 10.904, 8.492], [2.67, 1.48, 2.664], [8.257, 7.025, 0.093], [2.858, 5.111, 6.369], [6.208, 4.939, 0.657], [9.557, 1.488, 0.821], [9.681, 5.07, 9.366], [3.528, 2.155, 6.535], [6.616, 10.687, 2.566], [0.735, 6.378, 8.037], [2.16, 9.956, 4.295], [7.455, 4.414, 5.297], [8.503, 2.202, 9.427], [9.244, 9.602, 1.645], [7.019, 10.791, 5.375], [1.23, 9.284, 9.164], [4.94, 9.015, 4.247], [2.947, 5.051, 0.853], [9.395, 6.181, 6.634]], "Ti": [[6.058, 4.803, 8.587], [4.101, 9.361, 10.977]]}}, "structure_relaxed_by_dft": {"cubic_cell_side_angstrom": 11.155, "positions_angstrom": {"Al": [[4.48, 2.997, 3.733], [10.107, 5.269, 3.678], [6.227, 2.107, 7.22], [3.836, 2.644, 9.417], [5.051, 1.242, 0.799], [0.245, 8.081, 2.842]], "O": [[0.734, 7.687, 1.184], [6.106, 9.413, 5.245], [4.562, 4.983, 0.825], [1.971, 1.361, 1.233], [7.437, 3.276, 4.115], [9.198, 5.786, 10.703], [6.705, 5.801, 4.946], [9.589, 9.49, 7.95], [9.122, 8.171, 0.774], [4.303, 1.741, 2.44], [9.033, 5.0, 5.453], [2.239, 8.877, 10.41], [2.17, 2.045, 9.735], [10.964, 2.074, 0.195], [4.822, 7.388, 4.049], [8.809, 5.646, 8.048], [1.759, 8.711, 3.388], [10.982, 6.276, 6.698], [2.043, 3.768, 0.397], [2.554, 2.945, 3.503], [6.626, 4.695, 10.256], [8.846, 4.836, 2.618], [3.546, 8.216, 1.155], [8.448, 10.145, 5.759], [4.355, 5.652, 6.064], [5.222, 8.743, 9.681], [4.783, 4.668, 3.671], [0.704, 7.846, 8.656], [10.708, 6.816, 3.753], [2.739, 3.542, 6.753], [0.094, 5.348, 9.105], [6.5, 0.538, 1.355], [5.25, 9.775, 2.815], [8.732, 7.576, 6.261], [7.756, 9.594, 2.295], [6.731, 3.693, 1.61], [6.717, 3.784, 6.616], [5.947, 6.561, 8.274], [9.026, 2.205, 2.202], [2.456, 0.98, 6.426], [2.493, 6.249, 11.0], [9.499, 11.017, 0.862], [2.096, 5.21, 4.928], [6.951, 0.347, 3.921], [7.599, 7.716, 9.962], [7.048, 8.934, 7.747], [4.495, 1.914, 7.825], [0.046, 0.421, 7.396], [2.229, 5.981, 7.545], [7.046, 2.495, 8.706], [8.345, 1.989, 10.977], [4.411, 4.258, 8.807], [4.568, 2.263, 5.299], [6.625, 0.658, 6.491], [10.366, 9.456, 2.728], [2.092, 10.034, 8.027], [0.199, 4.074, 3.504], [3.618, 9.624, 4.908], [2.278, 0.242, 3.559], [4.139, 10.975, 0.263], [0.064, 10.28, 9.662], [1.135, 10.108, 5.537], [2.392, 5.323, 2.352], [9.126, 0.825, 8.843], [4.808, 2.412, 10.782], [7.0, 6.324, 0.981], [9.462, 3.469, 9.211]], "Si": [[6.432, 7.983, 8.898], [8.441, 9.026, 6.917], [1.431, 2.304, 11.154], [1.438, 10.974, 6.85], [2.134, 7.683, 0.509], [1.733, 4.455, 3.554], [5.113, 5.922, 4.636], [8.049, 3.462, 2.562], [10.223, 10.877, 8.486], [2.654, 1.47, 2.653], [8.234, 6.999, 0.103], [2.859, 5.11, 6.348], [6.188, 4.919, 0.656], [9.524, 1.482, 0.813], [9.667, 5.054, 9.346], [3.514, 2.151, 6.516], [6.612, 10.67, 2.56], [0.753, 6.366, 8.033], [2.154, 9.922, 4.29], [7.437, 4.408, 5.279], [8.465, 2.203, 9.402], [9.233, 9.577, 1.643], [7.008, 10.772, 5.363], [1.233, 9.27, 9.166], [4.931, 8.999, 4.223], [2.933, 5.039, 0.834], [9.388, 6.174, 6.613]], "Ti": [[6.049, 4.776, 8.563], [4.113, 9.322, 10.987]]}}, "run_times": ["melt and quench on the learned potential PET-MAD-S 1.6 (with VASP's single points, to correct its pressure), 6 runs (97 to 102 atoms): 7,394 to 8,095 s each on 4 vCPUs (AMD EPYC).", "r²SCAN+rVV10 relaxation in VASP, 6 runs (97 to 102 atoms): 190 to 1,522 s each on 16 vCPUs (AMD EPYC).", "r²SCAN response to a field in VASP, 4 runs (97 to 102 atoms): 863 to 1,554 s each on 16 vCPUs (AMD EPYC).", "r²SCAN response to a field in VASP (again, by damped steps, as the Born charges had missed their sum rule), 4 runs (97 to 102 atoms): 964 to 1,747 s each on 16 vCPUs (AMD EPYC, Intel Xeon).", "r²SCAN+rVV10 force constants in VASP, 4 runs (97 to 102 atoms): 577 to 1,564 s each on 16 vCPUs (AMD EPYC, Intel Xeon).", "r²SCAN+rVV10 elastic constants in VASP, 6 runs (97 to 102 atoms): 450 to 1,204 s each on 16 vCPUs (AMD EPYC, Intel Xeon).", "HSE06 levels in VASP, 4 runs (97 to 102 atoms): 97 to 168 s each on 16 vCPUs (AMD EPYC, Intel Xeon).", "r²SCAN optical spectrum in VASP, 4 runs (97 to 102 atoms): 394 to 768 s each on 16 vCPUs (AMD EPYC, Intel Xeon)."]}